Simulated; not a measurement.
{"formula": "Ca2Pt3O8", "space_group": "C2/m", "property": "band gap", "method": {"name": "HSE06, without phonons or spin–orbit coupling, but for the values that name the coupling", "program": "dft", "known_error": "We have no test on such crystals, and in our tests on nine compounds of Pd, Pt or Ir without moments, none an oxide, fluoride or chloride, HSE06 missed the measured gap by 0.3 eV on average, either way."}, "notes": ["If this gap lies between the filled and the empty d levels of Pt, excitations within that shell can absorb light far below it.", "HSE06's band edges were sought on its k-mesh, at points where the ground state's bands lie at or near their edges, and where its own levels pointed to a narrower gap. So a place that symmetry doesn't fix is usually taken from those bands, and is only rough.", "The change that spin–orbit coupling makes to the gap is from HSE06 made self-consistent with it.", "Coordinates of k are in the reciprocal axes of the conventional cell."], "values": {"band_gap_eV": 3.16, "gap_type": "indirect", "valence_top_at": "near k = (0.06, 0, −0.37)", "conduction_bottom_at": "near k = (0.01, 0.4, −0.5)", "least_direct_gap_eV": 3.27, "least_direct_gap_at": "near k = (0.01, 0.34, −0.5)", "band_gap_with_spin_orbit_eV": 3.21, "least_direct_gap_with_spin_orbit_eV": 3.3}, "structure": {"cell": {"a": 11.018, "b": 6.231, "c": 5.289, "beta": 110.29}, "sites": [["Ca", "4i", 0.2812, 0, 0.8451], ["Pt", "2a", 0, 0, 0], ["Pt", "4h", 0, 0.2537, 0.5], ["O", "4i", 0.097, 0, 0.4056], ["O", "4i", 0.3989, 0, 0.5644], ["O", "8j", 0.1083, 0.223, 0.8951]], "relaxed_in": "r²SCAN", "starting_structure": "a calculated one from the Alexandria database"}, "ground_state": {"method": "r²SCAN", "program": "dft", "energy_above_hull_meV_per_atom": 19, "band_gap_eV": 1.74, "band_gap_with_spin_orbit_eV": 1.78, "magnetic_order": "none"}, "notes_on_the_results": {"notes": ["The remaining notes are on the crystal's structure and ground state.", "The crystal lies 19 meV per atom above another structure of this formula, a measured one (COD 1541069) in space group R-3m."]}, "run_times": {"this_property": ["HSE06 single point with band energies, 2 runs (13 atoms): 13 s (30 k-points, bands at 3 k-points) and 18 s (60 k-points, bands at 6 k-points) on 16 vCPUs (AMD EPYC).", "HSE06+SOC single point with band energies (13 atoms, 30 k-points, bands at 3 k-points): 87 s on 16 vCPUs (AMD EPYC).", "Together these used 31 vCPU-minutes."]}}